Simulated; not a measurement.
{"fragment": "SiClN(CH3)2", "formula": "SiC2H6NCl", "face": "HfSi(210)", "about": "Part of a network of reactions for the thermal atomic layer deposition of HfSi on itself. The slab was cut from the crystal at rev-vdW-DF2's lattice (a = 6.878, b = 3.778, c = 5.234 Å), and is 6.0 Å thick, with its lowest 42% of atoms held and Si outermost. In rev-vdW-DF2 it had the lowest surface energy of 39 endings of 9 low-index faces that aren't polar, each in its smallest cell, at chemical potentials midway between those of the film's equilibria with its two neighbouring solids. In rev-vdW-DF2's tests of this slab with Cl, CO and an adatom, a finer k-mesh than the energies' moved an energy of adsorption by up to 0.004 eV (0.2%), a wider cell (where the site was the same) by 0.009 eV (0.5%), and more held layers by 0.07 eV (4.1%), where the percentages are of those energies' mean size.", "method": "Plane-wave PAW DFT. rev-vdW-DF2 made the structures and vibrations, from starts that learned potentials proposed, and r²SCAN+rVV10, optB88-vdW and RPBE are single points on those structures. optB88-vdW is close kin to rev-vdW-DF2, so their agreement shows little, and RPBE has no dispersion, so it binds large fragments too weakly. A star marks what is adsorbed. Each fragment is alone in its cell on a clean face, where a film that grows is crowded and rough. Energies are electronic, with no zero-point energy unless they say so. The slab is Hf24Si24, with its lowest 20 atoms held, in a cell of 1.07 nm² by 25 Å, with a dipole correction. Its k-mesh is 2×2 shifted for structures and 3×3 for energies, which are extrapolated from a Gaussian smearing of 0.2 eV. Each energy had a search for lower electronic states. rev-vdW-DF2's also tested for a magnet, and the other methods have spin only where it found one. Free molecules and solids were relaxed in rev-vdW-DF2 too, in cells and meshes of their own, and each method has one cutoff for them and the slab. Atoms count as bonded within 1.22 times the sum of their covalent radii plus 0.1 Å, and hollows of different stacking aren't told apart. Wavenumbers are with the slab held still, so by the reduced mass the stretch of a bond to one of its atoms is too low, by up to about half where that atom is much the lighter.", "search": "The learned potential PET-MAD relaxed 112 starts, which were made by docking it at random sites. It then tried 96 changes to the lowest. Another learned potential relaxed 144 more starts. DFT relaxed 5 of the proposed structures.", "known_errors": ["Against 9 binding energies of H, O and small molecules on Ru, Rh and Ir, derived from measurements, the mean absolute error was 0.33 eV (29% of the mean size) in rev-vdW-DF2, 0.49 (43%) in r²SCAN+rVV10, 0.33 (29%) in optB88-vdW and 0.29 (25%) in RPBE. In rev-vdW-DF2, all of them were too strong. RPBE's error is mostly that of NH₃ and two alkanes, which it binds too weakly or not at all. In rev-vdW-DF2, 7 differences between them of over 0.2 eV (0.61 on average) were 25% off, and 100% had the right sign. So rev-vdW-DF2 missed our pass mark (0.2 eV and 25%, with differences under 50% off and 85% right in sign). Trends between faces are barely tested. No measured case had a halogen, a precursor or a large ligand, or was on Mo or a compound.", "A random 75 early fragments were searched again, about three times as hard and from another seed. In rev-vdW-DF2 that found a state over 0.1 eV lower (3% of a mean formation energy) in 6 of them, by at most 0.8 eV. The larger ones among them had had about 50 to 65 starts on PET-MAD, where later ones have 112."], "first_starts_that_became_something_else_on_PET-MAD": {"SiN(CH3)2* + Cl*": 29}, "formation_energy_eV": {"reaction": "2 CH4(g) + NH3(g) + SiH4(g) + HCl(g) → SiClN(CH3)2* + 5 H2(g)", "rev-vdW-DF2": -0.86, "r²SCAN+rVV10": -0.65, "optB88-vdW": -0.92, "RPBE": 0.81, "range": "1.73 eV, 214% of their mean size (0.27 eV without RPBE)", "signs": "differ, but only by RPBE's"}, "in_rev-vdW-DF2": {"bonded": "N to 1 Hf; Si to 2 Hf and 1 Si", "bonds_to_the_slab_Å": {"N5–Hf(s)": [2.35], "Si10–Si(s)": [2.45], "Si10–Hf(s)": [2.63, 2.99]}, "own_bonds_Å": {"C1–N5": 1.49, "N5–C6": 1.49, "N5–Si10": 1.85, "Si10–Cl11": 2.12}, "bader_charge_e": -0.45, "bader_charges_e": {"C1": 0.28, "N5": -1.4, "C6": 0.28, "Si10": 1.04, "Cl11": -0.75}, "work_function_eV": {"clean": 4.4, "with_it": 4.26}, "d_band_centre_of_the_bonded_atoms_when_clean_eV": 1.42, "largest_move_of_a_slab_atom_Å": 0.17, "wavenumbers_cm-1": "55 69 83 120 156 181 193 200 234 272 315 370 442 499 546 890 1004 1074 1093 1135 1204 1381 1408 1421 1432 1440 1448 2907 2914 2973 2981 3012 3018", "poses_and_their_eV_above_it_on_the_structures_mesh": [["N to 1 Hf; Si to 2 Hf and 1 Si", 0.0], ["N to 1 Hf; Si to 3 Hf and 1 Si; Cl to 1 Hf", 0.02], ["N to 1 Hf; Si to 2 Hf and 1 Si", 0.02], ["N to 1 Hf; Si to 3 Hf and 1 Si; Cl to 1 Hf", 0.17], ["Si to 2 Hf and 1 Si; Cl to 1 Hf", 0.32]], "structure_Å": "C1 0.00 0.00 2.66; H2 0.36 -0.89 2.13; H3 -1.10 -0.02 2.66; H4 0.37 -0.03 3.70; N5 0.48 1.23 1.99; C6 0.03 2.40 2.79; H7 0.44 2.35 3.81; H8 0.38 3.34 2.32; H9 -1.07 2.41 2.84; Si10 2.27 1.13 1.52; Cl11 3.26 1.75 3.29; Hf(s) -0.08 1.56 -0.27; Hf(s) 2.94 0.17 -0.83; Si(s) 2.23 3.03 -0.03"}, "run_times": ["a search for a fragment's poses with the learned potential PET-MAD (59 atoms): 379 s on 16 vCPUs (Intel Xeon).", "relaxations with a learned potential, and not DFT (59 atoms): 19 s on one shared H100.", "rev-vdW-DF2 relaxation of a slab, 6 runs (48 to 59 atoms): 69 to 325 s each on 16 vCPUs (AMD EPYC, Intel Xeon).", "rev-vdW-DF2 single point on a slab, with a search for lower electronic states, 4 runs (48 to 59 atoms): 46 to 518 s each on 16 vCPUs (AMD EPYC, Intel Xeon).", "r²SCAN+rVV10 single point on a slab, with a search for lower electronic states, 2 runs (48 to 59 atoms): 94 to 157 s each on 16 vCPUs (AMD EPYC).", "optB88-vdW single point on a slab, with a search for lower electronic states, 2 runs (48 to 59 atoms): 52 to 55 s each on 16 vCPUs (AMD EPYC, Intel Xeon).", "RPBE single point on a slab, with a search for lower electronic states, 2 runs (48 to 59 atoms): 30 to 33 s each on 16 vCPUs (AMD EPYC).", "rev-vdW-DF2 force constants of an adsorbate by finite differences in the DFT code, 2 runs (59 atoms): 465 to 562 s each on 16 vCPUs (AMD EPYC)."]}